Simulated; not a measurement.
{"formula": "Cs2GaBSe4", "space_group": "C2", "property": "orbital make-up of the electronic states", "method": {"name": "r²SCAN+rVV10, with Löwdin's projections of the states", "program": "our DFT code", "known_error": "In our tests on 61 crystals, our DFT code and VASP agreed within 0.05 eV on a centre and 1 point on a share nine times in ten, but another choice of orbitals often changes a share by 10 to 60% of itself, and typically moves a centre by 0.1 eV, or by 0.3 for an early metal's d and 0.7 for a metal's p."}, "notes": ["Our DFT code projects the states on free atoms' orbitals, made orthogonal by Löwdin's method, and our own script averages over energy, so counts and shares are approximate.", "A shell's centre is the mean energy of the middle 80% of its filled states, over all its element's atoms, and its marks are the means around their 10% and 90% points. Its count includes its share of the bonds, so a formally empty shell has one too.", "Energies are from the valence-band top, and states are counted down to −17 eV. A shell may have gaps between its marks, so its centre is a mean and needn't be a level. Weight in a distant band can pull a mark far out, and the centre too.", "The shares of the highest filled and the lowest empty state are means over any states that are degenerate with them. Those within 0.3 eV can differ, since a flatter band nearby can outweigh that state.", "The rest of the states lies in shells that aren't named, such as most elements' outer s, or in no orbital, as between the atoms. Most metals' empty p shells aren't projected on, so their neighbours' counts and shares take in part of that weight.", "The empty d shell of Cs isn't projected on, so the other atoms' shares take in part of that weight.", "These states are calculated without spin–orbit coupling, which would split Cs 5p and Se 4p.", "The remaining notes are on the crystal's structure and ground state.", "The gap in r²SCAN+rVV10 is typically 20 to 30% too narrow, by our tests."], "values": {"filled_shells": {"Cs 5p": {"electrons_per_atom": 6.0, "centre_eV": -8.16, "lower_mark_eV": -8.4, "upper_mark_eV": -7.9}, "Ga 4s": {"electrons_per_atom": 1.0, "centre_eV": -6.87, "lower_mark_eV": -13.4, "upper_mark_eV": -4.4}, "Ga 4p": {"electrons_per_atom": 1.8, "centre_eV": null, "lower_mark_eV": null, "upper_mark_eV": -1.4}, "B 2p": {"electrons_per_atom": 2.3, "centre_eV": null, "lower_mark_eV": null, "upper_mark_eV": -1.9}, "Se 4p": {"electrons_per_atom": 4.6, "centre_eV": -1.93, "lower_mark_eV": -5.2, "upper_mark_eV": -0.4}}, "shares_within_0.3_eV_of_the_valence_band_top_percent": {"Se 4p": 97, "the rest": 3}, "shares_within_0.3_eV_of_the_conduction_band_bottom_percent": {"Se 4p": 36, "Ga 4s": 32, "B 2p": 5, "Ga 4p": 1, "the rest": 26}, "shares_of_the_highest_filled_state_percent": {"Se 4p": 98, "the rest": 1}, "shares_of_the_lowest_empty_state_percent": {"Ga 4s": 32, "Se 4p": 31, "B 2p": 6, "Ga 4p": 2, "the rest": 30}}, "structure": {"cell": {"a": 7.351, "b": 12.436, "c": 5.966, "beta": 113.71}, "sites": [["Cs", "2a", 0, 0, 0], ["Cs", "2b", 0, 0.2834, 0.5], ["Ga", "2a", 0, 0.6426, 0], ["B", "2b", 0, 0.646, 0.5], ["Se", "4c", 0.1684, 0.7438, 0.8005], ["Se", "4c", 0.1698, 0.5465, 0.373]], "relaxed_in": "r²SCAN+rVV10", "starting_structure": "a calculated one from the Open Quantum Materials Database"}, "ground_state": {"method": "r²SCAN+rVV10", "program": "our DFT code", "energy_above_hull_meV_per_atom": 51, "magnetic_order": "none"}, "notes_on_the_results": {"notes": ["Part of Ga 4p lies far down, among the s bands, which pull its lower mark down to −12.9 eV, and can pull its centre too, which comes out at −5.40 eV, so neither is given as a value.", "Part of B 2p lies far down, among the s bands, which pull its lower mark down to −12.4 eV, and can pull its centre too, which comes out at −5.40 eV, so neither is given as a value.", "The highest energy at which Cs 5p holds most of the states is −7.92 eV, and the next band begins 1.20 eV above that."]}, "run_times": {"this_property": ["Our DFT code, r²SCAN+rVV10 single point with density of states (8 atoms, 5×5×5 k-mesh, 10×10×10 k-mesh for the density of states): 27 s on 16 vCPUs (AMD EPYC)."]}}